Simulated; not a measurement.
{"material": "amorphous Hf₅₇Si₂₇Al₁₁Zr₅ oxide", "family": "amorphous high-κ oxides", "design": {"base": "Hf", "second": "Si", "second_percent": 27, "third": "Al", "third_percent": 11, "fourth": "Zr", "fourth_percent": 5, "nitrogen": 0}, "nominal_atomic_percent": {"Al": 3.74, "Hf": 19.35, "O": 66.04, "Si": 9.17, "Zr": 1.7}, "method": "One cell of this glass, which learned potentials quenched from the melt and DFT then relaxed. One cell's values scatter about the glass's. Springs kept the hot anions from pairing. So fast a quench leaves more disorder than a real glass has, and the composition may really crystallise or unmix. VASP then calculated the cells in r²SCAN+rVV10 at one k-point, without spin. A cell counts as relaxed if no force is over 0.15 eV/Å. A learned potential proposes how the ions follow a strain or a field, and directions in which it slides are pinned. That can leave one cell's modulus a fifth too high. The moduli are Voigt's averages, an upper bound. Neighbours are counted within 1.32 times the cation's usual distance to its three nearest anions, and their means are over the cations. The mean bond length averages each kind of bond's median. The formation energy is from the elements' crystals and molecules, whose runs had their own cutoff and k-meshes, with no correction. The electrons' responses are plain r²SCAN's. The spectrum is of independent electrons on a finer mesh, with the empty bands raised by HSE06's shift. Tauc's line is fitted where α is 30,000 to 200,000 per cm, and no gap is given where it ends well below the cells' lowest transitions. The index is at 633 nm, from ε∞ in a finite field, with that spectrum's dispersion.", "check_against_measurements": {"summary": "Against measurements on dense films and bulk glasses of oxides and oxynitrides, this method's mean error, and its root-mean-square error in a change, were: density 1% low and 5% (45 cases); Young's modulus 18% low and 21% (29 cases); index 1% high and 3% (34 cases); dielectric constant κ 3% low and 37% (76 cases); Tauc gap 13% low and 23% (31 cases, and 1 with no value). Over amorphous materials of all sorts, they were 1% high and 2% for 50 bond lengths, and 1% high and 13% for 53 coordination numbers. No formation energy or thermal conductivity was compared.", "properties": {"density": {"bar": "met", "least_change_taken_as_resolved": "12%"}, "Young's modulus": {"bar": "missed, with an error in a change of 21% (23% among films), against a bar of 11% and 64% for predicting no change", "least_change_taken_as_resolved": "26%"}, "refractive index": {"bar": "missed, with an error in a change of 4.1% among films, against a bar of 3.5% and 19% for predicting no change", "least_change_taken_as_resolved": "7%"}, "dielectric constant κ": {"bar": "missed, with an error in a change of 37% (45% among films), against a bar of 15% and 90% for predicting no change", "least_change_taken_as_resolved": "57%"}, "Tauc gap": {"bar": "missed, with an error in a change of 23%, against a bar of 9% and 39% for predicting no change", "least_change_taken_as_resolved": "26%"}, "mean bond length": {"bar": "missed, with an error in a change of 2.7% among films, against a bar of 2% and 22% for predicting no change", "least_change_taken_as_resolved": "4%"}, "mean coordination number": {"bar": "missed, with an error in a change of 13% (15% among films), against a bar of 10% and 69% for predicting no change", "least_change_taken_as_resolved": "17%"}}}, "atoms_in_the_cell": {"Al": 4, "Hf": 19, "O": 66, "Si": 9, "Zr": 2}, "density_g_per_cm3": 6.732, "youngs_modulus_gpa": 131.74, "mean_coordination": 5.559, "mean_bond_length_angstrom": 1.986, "formation_energy_ev_per_atom": -3.425, "static_dielectric_constant": 12.486, "refractive_index": 1.911, "tauc_gap_ev": 5.543, "bulk_modulus_gpa": 117.377, "shear_modulus_gpa": 50.17, "electronic_dielectric_constant": 3.563, "hse06_gap_between_levels_at_gamma_ev": 5.198, "failures": [], "structure_from_the_learned_potential": {"cubic_cell_side_angstrom": 10.741, "positions_angstrom": {"Al": [[8.748, 7.654, 5.177], [4.198, 5.481, 2.669], [3.977, 10.47, 5.273], [8.613, 8.082, 10.497]], "Hf": [[0.726, 9.885, 6.643], [6.416, 4.204, 1.569], [7.697, 3.288, 9.153], [0.221, 8.759, 3.53], [6.168, 7.833, 6.187], [10.712, 0.818, 1.64], [3.837, 10.482, 10.259], [9.35, 1.983, 6.604], [2.983, 9.137, 2.431], [2.917, 7.247, 8.388], [0.373, 5.332, 5.966], [9.692, 0.09, 9.326], [8.44, 5.92, 7.793], [3.058, 7.226, 5.31], [10.731, 5.272, 9.934], [5.066, 4.889, 7.901], [5.945, 7.884, 1.644], [1.852, 2.076, 6.148], [6.74, 0.915, 0.924]], "O": [[1.256, 3.716, 9.942], [5.658, 3.334, 5.433], [10.533, 5.448, 7.942], [7.132, 2.402, 2.435], [9.713, 10.722, 7.319], [5.481, 5.988, 1.239], [2.14, 8.731, 4.313], [6.552, 5.675, 6.583], [4.475, 3.634, 1.958], [4.939, 0.924, 6.108], [6.61, 8.156, 10.422], [8.499, 3.874, 7.309], [2.134, 8.373, 6.844], [8.198, 7.304, 1.322], [9.518, 7.254, 3.45], [8.234, 9.422, 9.291], [4.18, 7.402, 2.988], [5.815, 2.87, 7.982], [3.831, 5.631, 9.153], [2.499, 0.155, 6.18], [4.455, 6.803, 6.906], [0.722, 9.649, 8.802], [3.754, 5.251, 4.541], [0.379, 1.206, 10.382], [2.913, 1.419, 9.715], [0.255, 0.967, 5.535], [3.708, 8.903, 9.089], [2.097, 9.598, 0.354], [5.877, 4.85, 3.432], [9.471, 9.977, 2.847], [4.587, 8.807, 5.334], [7.088, 6.925, 4.48], [1.346, 7.727, 2.092], [9.185, 6.77, 9.543], [8.13, 7.701, 6.918], [3.509, 3.685, 6.742], [2.077, 6.0, 6.666], [10.581, 5.77, 1.586], [5.969, 10.671, 9.899], [8.979, 1.834, 8.691], [1.322, 7.236, 9.837], [8.209, 4.984, 2.537], [10.388, 8.592, 5.466], [3.154, 2.654, 4.458], [2.537, 5.346, 1.986], [8.524, 3.207, 4.714], [9.122, 4.209, 10.216], [6.566, 2.766, 0.042], [0.351, 3.419, 5.834], [9.191, 5.887, 5.629], [7.759, 9.167, 4.823], [7.982, 0.822, 4.1], [1.117, 6.128, 4.113], [9.794, 2.195, 2.649], [1.679, 1.945, 1.78], [4.649, 0.932, 1.124], [10.214, 9.023, 0.138], [4.501, 9.078, 1.051], [1.07, 1.957, 7.984], [1.182, 10.285, 2.625], [7.449, 1.478, 6.52], [6.045, 9.018, 7.798], [3.75, 0.037, 3.498], [8.677, 0.625, 0.476], [6.799, 5.166, 9.005], [6.874, 9.862, 2.306]], "Si": [[4.047, 3.8, 5.215], [0.959, 8.797, 10.21], [1.479, 2.16, 9.558], [5.969, 2.037, 6.552], [6.599, 9.306, 9.232], [1.27, 6.131, 2.467], [8.418, 2.223, 3.451], [7.977, 10.067, 3.533], [9.09, 6.284, 2.225]], "Zr": [[3.455, 1.943, 2.436], [7.282, 4.913, 4.802]]}}, "structure_relaxed_by_dft": {"cubic_cell_side_angstrom": 10.717, "positions_angstrom": {"Al": [[8.741, 7.64, 5.172], [4.206, 5.472, 2.656], [3.966, 10.445, 5.252], [8.588, 8.08, 10.493]], "Hf": [[0.734, 9.856, 6.637], [6.407, 4.2, 1.536], [7.678, 3.267, 9.126], [0.224, 8.74, 3.525], [6.16, 7.823, 6.168], [10.675, 0.8, 1.625], [3.837, 10.459, 10.225], [9.349, 1.988, 6.584], [2.974, 9.129, 2.416], [2.908, 7.217, 8.374], [0.364, 5.317, 5.974], [9.672, 0.089, 9.286], [8.418, 5.912, 7.797], [3.049, 7.208, 5.3], [10.7, 5.264, 9.936], [5.053, 4.879, 7.885], [5.928, 7.875, 1.665], [1.852, 2.063, 6.109], [6.712, 0.911, 0.929]], "O": [[1.239, 3.707, 9.896], [5.648, 3.336, 5.432], [10.503, 5.447, 7.934], [7.102, 2.398, 2.433], [9.688, 10.698, 7.286], [5.479, 5.984, 1.228], [2.132, 8.718, 4.306], [6.542, 5.674, 6.577], [4.479, 3.625, 1.939], [4.927, 0.925, 6.08], [6.605, 8.156, 10.413], [8.478, 3.875, 7.29], [2.12, 8.339, 6.832], [8.169, 7.301, 1.343], [9.51, 7.227, 3.452], [8.224, 9.393, 9.253], [4.174, 7.384, 2.983], [5.805, 2.86, 7.967], [3.822, 5.61, 9.149], [2.498, 0.144, 6.167], [4.445, 6.783, 6.892], [0.72, 9.624, 8.785], [3.749, 5.246, 4.534], [0.376, 1.194, 10.354], [2.908, 1.422, 9.685], [0.259, 0.95, 5.496], [3.708, 8.873, 9.064], [2.1, 9.585, 0.356], [5.869, 4.839, 3.419], [9.441, 9.952, 2.837], [4.575, 8.789, 5.317], [7.069, 6.917, 4.452], [1.345, 7.706, 2.081], [9.163, 6.756, 9.551], [8.119, 7.685, 6.909], [3.49, 3.667, 6.732], [2.078, 5.971, 6.658], [10.555, 5.757, 1.575], [5.964, 10.659, 9.869], [8.993, 1.847, 8.669], [1.314, 7.217, 9.824], [8.194, 4.959, 2.53], [10.364, 8.565, 5.461], [3.143, 2.654, 4.441], [2.539, 5.323, 1.979], [8.513, 3.209, 4.705], [9.083, 4.207, 10.204], [6.547, 2.752, 0.036], [0.336, 3.401, 5.846], [9.165, 5.874, 5.612], [7.74, 9.145, 4.825], [7.968, 0.828, 4.104], [1.118, 6.107, 4.108], [9.766, 2.193, 2.627], [1.663, 1.934, 1.768], [4.624, 0.922, 1.113], [10.193, 9.017, 0.16], [4.497, 9.066, 1.044], [1.061, 1.916, 7.949], [1.18, 10.253, 2.609], [7.442, 1.479, 6.516], [6.026, 9.005, 7.773], [3.736, 0.045, 3.489], [8.641, 0.613, 0.465], [6.785, 5.152, 8.999], [6.845, 9.849, 2.317]], "Si": [[4.036, 3.795, 5.206], [0.958, 8.781, 10.198], [1.468, 2.147, 9.524], [5.96, 2.032, 6.539], [6.589, 9.29, 9.207], [1.271, 6.111, 2.461], [8.397, 2.227, 3.439], [7.957, 10.05, 3.536], [9.065, 6.266, 2.224]], "Zr": [[3.441, 1.946, 2.417], [7.267, 4.903, 4.802]]}}, "run_times": ["melt and quench on the learned potential PET-MAD-S 1.6 (with VASP's single points, to correct its pressure), 6 runs (97 to 101 atoms): 5,949 to 7,684 s each on 4 vCPUs (AMD EPYC, Intel Xeon).", "r²SCAN+rVV10 relaxation in VASP, 6 runs (97 to 101 atoms): 318 to 932 s each on 16 vCPUs (AMD EPYC, Intel Xeon).", "r²SCAN response to a field in VASP, 4 runs (100 atoms): 1,250 to 2,279 s each on 16 vCPUs (AMD EPYC).", "r²SCAN+rVV10 force constants in VASP, 4 runs (100 atoms): 507 to 831 s each on 16 vCPUs (AMD EPYC, Intel Xeon).", "r²SCAN+rVV10 elastic constants in VASP, 6 runs (97 to 101 atoms): 1,000 to 1,207 s each on 16 vCPUs (AMD EPYC).", "HSE06 levels in VASP, 4 runs (100 atoms): 198 to 226 s each on 16 vCPUs (AMD EPYC, Intel Xeon).", "r²SCAN optical spectrum in VASP, 4 runs (100 atoms): 444 to 969 s each on 16 vCPUs (AMD EPYC, Intel Xeon)."]}